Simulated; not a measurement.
{"formula": "La8Ge3AsTe4", "space_group": "R-3m", "property": "electric field gradients and quadrupole couplings", "method": {"name": "r²SCAN+rVV10", "program": "dft", "known_error": "In our tests on 74 crystals, 83 quadrupole couplings of various elements lay typically 10% from the measured ones, and within 25% four times in five, though small ones can be far off."}, "notes": ["The gradients are for atoms at rest. Vzz is the tensor's principal value of largest size. A coupling is the size of eQVzz/h, for the isotope's tabulated quadrupole moment Q (Stone, IAEA, INDC(NDS)-0833, 2021). A site's number counts its element's sites in the structure's order.", "Spin–orbit coupling is left out, which can move the gradients at and beside Te. In our tests it moved some heavy elements' by next to nothing, and Bi's in Bi₂Se₃ by over half."], "caution": "Some of these results are doubtful; see the notes after them.", "structure": {"cell": {"a": 8.944, "c": 22.363}, "sites": [["La", "6c", 0, 0, 0.2418], ["La", "18h", 0.1656, 0.8344, 0.092], ["Ge", "9d", 0.5, 0, 0.5], ["As", "3b", 0, 0, 0.5], ["Te", "3a", 0, 0, 0], ["Te", "9e", 0.5, 0, 0]], "relaxed_in": "r²SCAN+rVV10", "starting_structure": "a calculated one from the Alexandria database"}, "values": {"sites": {"La1": {"Vzz_1e21_V_per_m2": 0.34, "asymmetry": 0.0, "isotope": "139La", "quadrupole_coupling_size_MHz": 1.67, "highest_NQR_line_MHz": 0.358}, "La2": {"Vzz_1e21_V_per_m2": 2.02, "asymmetry": 0.34, "isotope": "139La", "quadrupole_coupling_size_MHz": 10.1, "highest_NQR_line_MHz": 2.14}, "Ge": {"Vzz_1e21_V_per_m2": 1.25, "asymmetry": 0.26, "isotope": "73Ge", "quadrupole_coupling_size_MHz": 5.94, "highest_NQR_line_MHz": 0.985}, "As": {"Vzz_1e21_V_per_m2": 1.44, "asymmetry": 0.0, "Vzz_axis": "along c", "isotope": "75As", "quadrupole_coupling_size_MHz": 10.8, "highest_NQR_line_MHz": 5.4}, "Te1": {"Vzz_1e21_V_per_m2": -0.94, "asymmetry": 0.0}, "Te2": {"Vzz_1e21_V_per_m2": -1.78, "asymmetry": 0.38}}}, "ground_state": {"method": "r²SCAN+rVV10", "program": "dft", "energy_above_hull_meV_per_atom": 0, "magnetic_order": "none"}, "notes_on_the_results": {"notes": ["By Löwdin's projections, As's p orbital along the axis of Vzz holds 1.34 electrons, and the two across it 1.32 each on average. These counts move charge from anions to cations, so they compare only between sites with like neighbours, and to about 0.03 electron. In our tests an imbalance of under 0.2 electron followed the gradient poorly.", "At La1, La2, Ge, Te1 and Te2, a coarser mesh of k-points may change the gradient by up to a quarter, or by 0.04 × 10²¹ V/m² where it is small."]}, "run_times": {"this_property": ["r²SCAN+rVV10 single point with electric field gradients, 2 runs (16 atoms): 18 s (6×6×6 k-mesh) and 30 s (7×7×7 k-mesh) on 16 vCPUs (AMD EPYC).", "r²SCAN+rVV10 single point (16 atoms, 432 k-points): 40 s on 16 vCPUs (AMD EPYC).", "Together these used 23 vCPU-minutes."]}}